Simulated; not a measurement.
{"formula": "Sr2Ni4ZnAs3", "space_group": "P-4m2", "property": "orbital make-up of the electronic states", "method": {"name": "r²SCAN, with Löwdin's projections of the states", "program": "our DFT code", "known_error": "In our tests on 61 crystals, our DFT code and VASP agreed within 0.05 eV on a centre and 1 point on a share nine times in ten, but another choice of orbitals often changes a share by 10 to 60% of itself, and typically moves a centre by 0.1 eV, or by 0.3 for an early metal's d and 0.7 for a metal's p."}, "notes": ["Our DFT code projects the states on free atoms' orbitals, made orthogonal by Löwdin's method, and our own script averages over energy, so counts and shares are approximate.", "A shell's centre is the mean energy of the middle 80% of its filled states, over all its element's atoms, and its marks are the means around their 10% and 90% points. Its count includes its share of the bonds, so a formally empty shell has one too.", "In our tests against measurement (in arXiv:1505.05245 and arXiv:2007.11150), r²SCAN put the d states of Zn and Cd 1.6 to 3.2 eV too high.", "Energies are from the Fermi level, and states are counted down to −12 eV, or −17 for Zn 3d, As 4s and As 4p. A shell may have gaps between its marks, so its centre is a mean and needn't be a level. Weight in a distant band can pull a mark far out, and the centre too.", "Densities of states are of both spins, and are converged to about 5%, except beside narrow peaks and in dips. Those at the Fermi level are averaged over about 0.1 eV, so beside a steep edge they take in its tail.", "The rest of the states lies in shells that aren't named, such as most elements' outer s, or in no orbital, as between the atoms. Most metals' empty p shells aren't projected on, so their neighbours' counts and shares take in part of that weight.", "The empty d shell of Sr is projected on for the shares, and not for the counts.", "The d shell of Sr is wide enough to take in part of the neighbours' states, so its weight at the Fermi level can be too high."], "values": {"filled_shells": {"Ni 3d": {"electrons_per_atom": 9.0, "centre_eV": -1.82, "lower_mark_eV": -3.5, "upper_mark_eV": -0.7}, "Zn 3d": {"electrons_per_atom": 10.0, "centre_eV": -7.65, "lower_mark_eV": -7.8, "upper_mark_eV": -7.4}, "As 4s": {"electrons_per_atom": 1.7, "centre_eV": -11.69, "lower_mark_eV": -12.3, "upper_mark_eV": -8.1}, "As 4p": {"electrons_per_atom": 4.2, "centre_eV": -3.84, "lower_mark_eV": -5.7, "upper_mark_eV": -1.1}}, "states_at_the_fermi_level_per_eV_per_atom": 0.55, "mean_states_per_eV_per_atom_in_ranges_from_the_fermi_level": {"−1.5 to 0 eV": 0.92, "−0.3 to 0 eV": 0.6, "0 to 0.3 eV": 0.5, "0 to 1.5 eV": 0.39}, "shares_at_the_fermi_level_percent": {"Ni 3d": 53, "As 4p": 23, "Sr 4d": 13, "As 4s": 1, "the rest": 9}, "states_at_the_fermi_level_per_eV_per_atom_of_its_element": {"Sr 4d": 0.37, "Ni 3d": 0.74, "Zn 3d": 0.009, "As 4s": 0.024, "As 4p": 0.42}}, "structure": {"cell": {"a": 4.184, "c": 9.685}, "sites": [["Sr", "2g", 0, 0.5, 0.2472], ["Ni", "1a", 0, 0, 0], ["Ni", "1b", 0.5, 0.5, 0], ["Ni", "2g", 0, 0.5, 0.6221], ["Zn", "1c", 0.5, 0.5, 0.5], ["As", "1d", 0, 0, 0.5], ["As", "2g", 0, 0.5, 0.8727]], "relaxed_in": "r²SCAN", "starting_structure": "a calculated one from the Alexandria database"}, "ground_state": {"method": "r²SCAN", "program": "our DFT code", "energy_above_hull_meV_per_atom": 66, "magnetic_order": "none"}, "notes_on_the_results": {"notes": ["Within 1.5 eV of the Fermi level the density of states, per eV and atom and averaged over about 0.1 eV, is highest (2.43) at the lower end of that range. Within 1.5 eV of the Fermi level it is lowest (0.20) at the upper end of that range."]}, "run_times": {"this_property": ["Our DFT code, r²SCAN single point with density of states, 2 runs (10 atoms, 324 k-points, 1,792-point k-mesh for the density of states): 37 to 43 s each on 16 vCPUs (AMD EPYC).", "Of these, the runs added for the analysis of the shells (methods run: r²SCAN) used 11 vCPU-minutes.", "Of these, the runs added for the analysis of the Fermi level (methods run: r²SCAN) used 9.9 vCPU-minutes.", "A calculation may also rest on runs that weren't added for it."]}}